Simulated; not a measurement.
{"formula": "Sr2NiSi", "space_group": "R3m", "property": "relaxed structure and formation energy", "method": {"name": "r²SCAN+rVV10", "program": "dft", "known_error": "On layered crystals in our tests, it missed measured formation enthalpies by 0.08 eV per atom and volumes by 1.9% on average. Its competing phases and elements may have used any of our builds. Put on one zero, their energies agreed within 0.13 meV per atom in nine of ten, but about one magnetic run in fifty ended in another state."}, "notes": ["A learned potential took the relaxation's first steps, and DFT finished it. No distortion of lower symmetry was looked for, except any that an order of spins or orbitals brings, so the crystal may be unstable against one.", "In our tests the cohesive energies of 22 transition metals missed by 0.4 eV per atom on average, and a compound carries its elements' errors in proportion.", "The states at the Fermi level are averaged over about 0.1 eV.", "A label such as Sr1 counts that element's sites, in the structure's order.", "Our list of phases has no other structure of this formula, so none was compared."], "caution": "Some of these results are doubtful; see the notes after them.", "values": {"formation_energy_eV_per_atom": -0.37, "energy_above_hull_meV_per_atom": 59, "cohesive_energy_eV_per_atom": 3.77, "band_gap_eV": 0.0, "states_at_fermi_level_per_eV_per_atom": 0.82, "unenhanced_sommerfeld_coefficient_mJ_per_K2_per_mol_of_atoms": 1.94, "density_g_per_cm3": 3.64, "volume_Å3_per_atom": 29.9, "magnetic_order": "antiferromagnetic", "kind_of_order_is_decided_in_this_method": true, "net_moment_μB_per_formula_unit": 0.0, "dimensions_of_bonding": 2, "is_polar": true, "nearest_neighbours_Å": {"Ni–Si": 2.38, "Sr–Ni": 3.15, "Sr–Si": 3.15}, "neighbours": {"Sr1": "3 Ni at 3.15 Å and 3 Si at 3.16 Å", "Sr2": "3 Si at 3.15 Å and 3 Ni at 3.16 Å", "Ni": "3 Si at 2.38 Å and 6 Sr (3 at 3.15 and 3 at 3.16 Å)", "Si": "3 Ni at 2.38 Å and 6 Sr (3 at 3.15 and 3 at 3.16 Å)"}, "lowest_mixture_of_other_formulas": [{"formula": "SrNi2Si", "space_group": "Pmmn", "share_of_atoms": 0.5, "formation_energy_eV_per_atom": -0.499, "structure_is_from": "OQMD"}, {"formula": "Sr2Si", "space_group": "Pnma", "share_of_atoms": 0.375, "formation_energy_eV_per_atom": -0.48, "structure_is_from": "the Materials Project"}, {"formula": "Sr", "share_of_atoms": 0.125}], "energy_above_that_mixture_meV_per_atom": 59}, "structure": {"cell": {"a": 4.115, "c": 24.467}, "sites": [["Sr", "3a", 0, 0, 0], ["Sr", "3a", 0, 0, 0.1697], ["Ni", "3a", 0, 0, 0.4178], ["Si", "3a", 0, 0, 0.7517]], "relaxed_in": "r²SCAN+rVV10", "before_relaxation": {"source": "a calculated one from the Alexandria database", "space_group": "R3m", "cell": {"a": 4.158, "c": 24.607}, "sites": [["Sr", "3a", 0, 0, 0], ["Sr", "3a", 0, 0, 0.1675], ["Ni", "3a", 0, 0, 0.4172], ["Si", "3a", 0, 0, 0.7505]]}}, "notes_on_the_results": {"notes": ["The hull is built from a list of measured and predicted phases of these elements, in the same method. Most of those were relaxed by a learned potential and then loosely by DFT, which in a few left the potential's cell as it was. Unlike the crystal, the competing phases and elements weren't searched for opposed orders of spins that no one atom holds, which could lower some of them.", "The strongest bonds, judged by their lengths, form layers, and the shortest contact between those is Sr–Sr at 4.66 Å.", "The formation energy is relative to fcc Sr (ferromagnetic in r²SCAN+rVV10, unlike the real metal; the moments lower that metal by about 8 meV per Sr atom), ferromagnetic fcc Ni and diamond Si.", "The relaxed crystal is itself among the listed phases, one from Alexandria.", "Each spin is spread over several atoms or lies between them. The spin density's absolute value adds up to 0.49 μB per formula unit, and the moments within atomic spheres, without their signs, to 0.05. The state that counts as parallel spins has a net moment of 0.23 μB per formula unit, though part of that state's own spin density is opposed, so that its absolute value adds up to 0.34. DFT often gives a metal weak moments that the real one lacks, so this one's may not be real.", "In its magnetic order, a distortion strains the crystal by up to 1.1% and shifts atoms by up to 0.05 Å, which is averaged out in the structure that is given."]}, "run_times": {"relaxation_and_ground_state": ["The learned potential PET-OMat, first guess at the structure, which DFT may not use (4 atoms): 6 s on 4 vCPUs (Intel Xeon).", "r²SCAN+rVV10 single point, 5 runs: from 7 s (4 atoms, 338 k-points, light settings) to 20 s (8 atoms, 169 k-points, spin-polarised, light settings) on 4 vCPUs (AMD EPYC), summing to 74 s.", "r²SCAN+rVV10 single point, 2 runs (8 atoms, 196 k-points, spin-polarised, light settings): 12 to 14 s each on 16 vCPUs (AMD EPYC).", "r²SCAN+rVV10 relaxation, 3 runs (4 atoms): from 16 s (392 k-points, spin-polarised, 6 steps) to 49 s (2,048 k-points, spin-polarised, 6 steps) on 16 vCPUs (AMD EPYC), summing to 85 s.", "r²SCAN+rVV10 single point, 6 runs (spin-polarised, light settings): from 20 s (4 atoms, 200 k-points) to 2.5 min (8 atoms, 100 k-points) on 4 vCPUs (Intel Xeon), summing to 4.7 min.", "r²SCAN+rVV10 single point, 3 runs (8 atoms, spin-polarised): from 3.1 min (1,024 k-points) to 13 min (2,662 k-points) on 16 vCPUs (Intel Xeon), summing to 24 min.", "r²SCAN+rVV10 single point (8 atoms, 1,024 k-points, spin-polarised): 13 min on 4 vCPUs (Intel Xeon).", "r²SCAN+rVV10 relaxation, 2 runs (8 atoms, spin-polarised, 6 steps): 1.8 min (168 k-points) and 5.5 min (1,024 k-points) on 16 vCPUs (Intel Xeon).", "r²SCAN+rVV10 single point with band energies (8 atoms, 1,024 k-points, bands at 265 k-points, spin-polarised): 2.9 min on 16 vCPUs (Intel Xeon).", "Together these used 11 vCPU-hours."]}}